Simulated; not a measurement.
{"formula": "Na3SbO3", "space_group": "I-43m", "property": "Mössbauer parameters", "of": {"nucleus": "121Sb"}, "method": {"name": "r²SCAN", "program": "dft", "known_error": "In our tests its isomer shifts missed 16 measured ones by 0.5 mm/s on average, and its quadrupole couplings missed 83 measured ones of various elements, three of them Sb's, by 10% in the median."}, "notes": ["The parameters are for atoms at rest. Velocities are for the γ ray of 37.13 keV. The coupling is eQVzz, for the ground level's tabulated quadrupole moment Q of −543 mb (Stone, IAEA, INDC(NDS)-0833, 2021).", "The isomer shift is against InSb, from the density at the nucleus by a straight line that is fitted to the measured shifts of 16 sites. In our tests that line put InSb itself at +0.47 mm/s, and not at zero. How well it ranks similar crystals hasn't been tested.", "Spin–orbit coupling is left out, which can move the gradients at and beside Sb. In our tests it moved some heavy elements' by next to nothing, and Bi's in Bi₂Se₃ by over half.", "The remaining notes are on the crystal's structure and ground state.", "The gap in r²SCAN is typically 20 to 30% too narrow, by our tests."], "values": {"sites": {"Sb": {"isomer_shift_mm_per_s": -0.33, "quadrupole_coupling_mm_per_s": 12.37, "Vzz_1e21_V_per_m2": -28.2, "asymmetry": 0, "Vzz_axis": "along ⟨111⟩"}}}, "structure": {"cell": {"a": 9.465}, "sites": [["Na", "24g", 0.1216, 0.1216, 0.3972], ["Sb", "8c", 0.3547, 0.3547, 0.3547], ["O", "24g", 0.1304, 0.1304, 0.6486]], "relaxed_in": "r²SCAN", "starting_structure": "a calculated one from the Materials Project"}, "ground_state": {"method": "r²SCAN", "program": "dft", "energy_above_hull_meV_per_atom": 0, "magnetic_order": "none"}, "notes_on_the_results": {"notes": ["By Löwdin's projections, Sb's valence shell holds 1.55 s and 2.19 p electrons, of which the p orbital along the axis of Vzz holds 0.97 electrons, and the two across it 0.61 each on average. These counts move charge from anions to cations, so they compare only between sites with like neighbours, and to about 0.03 electron. In our tests such counts followed large changes of a gradient, but not always those of about 10%. In a few test crystals an s electron was worth about −19 mm/s of shift, and a p electron +1."]}, "run_times": {"this_property": ["r²SCAN single point with electric field gradients (28 atoms, 5×5×5 k-mesh): 20 s on 4 vCPUs (AMD EPYC).", "r²SCAN single point (28 atoms, 5×5×5 k-mesh): 32 s on 4 vCPUs (AMD EPYC).", "Together these used 3.5 vCPU-minutes."]}}